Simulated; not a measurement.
{"formula": "InP", "space_group": "F-43m", "property": "the elastic constants, and the bulk, shear and Young's moduli", "method": {"name": "small strains, starting from the crystal as relaxed in vdW-DF-cx", "program": "VASP 6.6.1", "run_in": "vdW-DF-cx", "as_run": ["VASP strained the relaxed crystal, in vdW-DF-cx."], "in_general": "The cell is strained slightly along each independent direction, its atoms are relaxed, and the elastic constants are read from the stresses, in the ground state's own method and magnetic order. The moduli are Hill's means for a dense polycrystal at 0 K. They say how a perfect crystal gives at first, and nothing of when it yields or breaks. Our DFT code, VASP or ABINIT gives the forces and stresses, and our own scripts fit the constants to them. Outside our DFT code they also relax the atoms, and they correct VASP's stress for its cutoff."}, "notes": ["VASP strained the relaxed crystal, in vdW-DF-cx."], "structure": {"cell": {"a": 5.894}, "sites": [["In", "4a", 0, 0, 0], ["P", "4c", 0.25, 0.25, 0.25]], "relaxed_in": "vdW-DF-cx", "starting_structure": "a measured one from the Crystallography Open Database"}, "values": {"bulk_modulus_in_GPa": 65, "shear_modulus_in_GPa": 31, "Young's_modulus_in_GPa": 80}, "notes_on_the_results": {"notes": ["Elastic constants in GPa (atoms relaxed under strains of about 1%): C₁₁ = 91.6, C₁₂ = 52.2, C₄₄ = 41.6.", "A polycrystal, by Hill's mean: bulk modulus 65.3 GPa, shear modulus 30.8 GPa, Young's modulus 79.9 GPa, Poisson's ratio 0.30."]}, "run_times": {"this_calculation": ["The learned potential PET-OMat, finite-difference Hessian to precondition DFT's relaxation, 2 runs (2 atoms): 9 s each on 4 vCPUs (AMD EPYC).", "VASP, vdW-DF-cx relaxation in a fixed cell for the elastic constants, 2 runs (2 atoms, 1,024 k-points, 2 steps): 46 to 60 s each on 16 vCPUs (AMD EPYC).", "Together these used 29 vCPU-minutes."]}}